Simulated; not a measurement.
{"formula": "Y5IrZn4", "space_group": "P4/mmm", "property": "Mössbauer parameters", "of": {"nucleus": "193Ir"}, "method": {"name": "r²SCAN", "program": "dft", "known_error": "These runs use's own PAW data, which differ from the ground state's."}, "notes": ["Spin–orbit coupling is left out, which can move the gradients at and beside Ir. In our tests it moved some heavy elements' by next to nothing, and Bi's in Bi₂Se₃ by over half."], "structure": {"cell": {"a": 3.527, "c": 17.714}, "sites": [["Y", "1a", 0, 0, 0], ["Y", "2g", 0, 0, 0.2033], ["Y", "2g", 0, 0, 0.4079], ["Ir", "1d", 0.5, 0.5, 0.5], ["Zn", "2h", 0.5, 0.5, 0.1018], ["Zn", "2h", 0.5, 0.5, 0.3023]], "relaxed_in": "r²SCAN", "starting_structure": "a calculated one from the Alexandria database"}, "values": {"sites": {"Ir": {"isomer_shift_mm_per_s": 1.65, "quadrupole_splitting_mm_per_s": -0.28, "Vzz_1e21_V_per_m2": -1.84, "asymmetry": 0, "Vzz_axis": "along c"}}}, "ground_state": {"method": "r²SCAN", "program": "dft", "energy_above_hull_meV_per_atom": 27, "magnetic_order": "none"}, "notes_on_the_results": {"notes": ["The parameters are for atoms at rest. Velocities are for the γ ray of 73 keV. The splitting has the sign of eQVzz, for the ground level's tabulated quadrupole moment Q of +751 mb (Stone, IAEA, INDC(NDS)-0833, 2021).", "At Ir, a coarser mesh of k-points changes the quadrupole splitting by 0.04 mm/s.", "By Löwdin's projections in the DFT code, Ir's d orbitals hold 8.17 electrons, and dxy + dx²−y² − (dxz + dyz)/2 − dz² is +0.02, with z along the axis of Vzz. These counts move charge from anions to cations, so they compare only between sites with like neighbours, and to about 0.03 electron. A positive imbalance makes Vzz more positive, but uneven p orbitals, which aren't counted, often outweigh it.", "The isomer shift is against Ir metal, from the density at the nucleus by a straight line that is fitted to the measured shifts of 7 sites. So few sites make the known error itself unsure, and five of them are complex ions, which we calculated in salts of our own choice."]}, "run_times": {"this_property": ["r²SCAN single point with electric field gradients (10 atoms, 1,734 k-points): 1.7 min on 4 vCPUs (Intel Xeon).", "r²SCAN single point with electric field gradients on a coarser k-mesh as a check (10 atoms, 900 k-points): 44 s on 4 vCPUs (Intel Xeon).", "r²SCAN single point (10 atoms, 392 k-points): 29 s on 4 vCPUs (AMD EPYC).", "Together these used 12 vCPU-minutes."]}}